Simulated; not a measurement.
{"formula": "SrLa2P", "space_group": "R-3m", "property": "Bader charges", "method": {"name": "r²SCAN+rVV10, with Bader's analysis of the density", "program": "our DFT code", "known_error": "In our tests on over 100 crystals, our DFT code's and VASP's mean charges of an element differed by 0.01 e in the median, and by about 0.3 e at most, in perchlorates, where our DFT code's match a calculation with all the electrons."}, "notes": ["A Bader charge is not an oxidation state: in a salt it's usually smaller, and in an alloy it also counts how the atoms share the space.", "Our own script averages the atoms' charges, and gives any maximum of the density on a bond between two like atoms of a non-metal or metalloid to those atoms."], "caution": "Some of these results are doubtful; see the notes after them.", "structure": {"cell": {"a": 4.168, "c": 31.509}, "sites": [["Sr", "3a", 0, 0, 0], ["La", "6c", 0, 0, 0.2192], ["P", "3b", 0, 0, 0.5]], "relaxed_in": "r²SCAN+rVV10", "starting_structure": "a calculated one from the Alexandria database"}, "values": {"mean_charges_e": null}, "ground_state": {"method": "r²SCAN+rVV10", "program": "our DFT code", "energy_above_hull_meV_per_atom": 70, "magnetic_order": "antiferromagnetic"}, "notes_on_the_results": {"notes": ["A run for this analysis departs from the ground state's: the energy differs by over 25 meV per atom. So one of the two isn't converged, or they are in different states. For that reason its figures, which follow, don't count as the crystal's values.", "Bader charges, in e, as each element's mean: Sr −0.10, La +1.02 and P −1.93.", "The atoms' regions have mean volumes, in Å³, of: Sr 54.8, La 35.6 and P 32.0.", "The remaining notes are on the crystal's structure and ground state.", "Only some starts reach its moments, and DFT often gives such a metal moments that the real one lacks, so this one's may not be real."]}, "run_times": {"this_property": ["Our DFT code, r²SCAN+rVV10 single point with Bader charges, 2 runs (4 atoms, 1,728 k-points, spin-polarised): 2.2 to 5.0 min each on 16 vCPUs (Intel Xeon)."]}}